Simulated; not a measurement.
{"formula": "TlPaCl6", "space_group": "R-3", "property": "band gap", "method": {"name": "HSE06, without phonons or spin–orbit coupling, but for the values that name the coupling", "program": "dft", "known_error": "In our three tests on gaps that end in an empty f level, HSE06 without spin–orbit coupling lay 0 to 1.1 eV above the measured optical gap."}, "notes": ["The change that spin–orbit coupling makes to the gap is from HSE06 made self-consistent with it.", "In our tests on five halides of Tl or Pb, HSE06's gap with the coupling was 0.4 to 1.0 eV narrower than the measured one.", "The remaining notes are on the crystal's structure and ground state.", "Few compounds of Pa have been made, so a missing competing phase is likelier than usual."], "structure": {"cell": {"a": 6.809, "c": 18.932}, "sites": [["Tl", "3a", 0, 0, 0], ["Pa", "3b", 0, 0, 0.5], ["Cl", "18f", 0.0001, 0.395, 0.0894]], "relaxed_in": "r²SCAN+rVV10", "starting_structure": "a calculated one from the Open Quantum Materials Database"}, "values": {"band_gap_eV": 3.64, "gap_type": "direct", "valence_top_at": "Γ", "conduction_bottom_at": "Γ", "least_direct_gap_eV": 3.64, "band_gap_with_spin_orbit_eV": 3.45, "least_direct_gap_with_spin_orbit_eV": 3.45}, "ground_state": {"method": "r²SCAN+rVV10", "program": "dft", "energy_above_hull_meV_per_atom": 0, "band_gap_eV": 2.48, "band_gap_with_spin_orbit_eV": 2.32, "magnetic_order": "none"}, "run_times": {"this_property": ["HSE06 single point with band energies, 2 runs (8 atoms): 19 s (16 k-points, bands at 1 k-point) and 82 s (50 k-points, bands at 2 k-points) on 16 vCPUs (AMD EPYC).", "HSE06+SOC single point with band energies (8 atoms, 16 k-points, bands at 1 k-point): 76 s on 16 vCPUs (AMD EPYC).", "Together these used 47 vCPU-minutes."]}}